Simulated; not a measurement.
{"pair": "Cu–Cu", "atomic_numbers": [29, 29], "series": ["Short-range repulsion between Cu and another atom", "Short-range repulsion between two atoms of one element"], "about": "The energy of two neutral atoms as they're pushed together, over that of the separate atoms in the same method. It sets how an ion scatters and slows in plasma etching, sputtering and implantation. Each value is that of the lowest electronic state found with the nuclei at rest. A real collision can be too fast to stay in that state, and can eject electrons, and in a solid the neighbours change the last few eV.", "method": "All-electron calculations in PySCF, spin-unrestricted, with scalar relativity (spin-free X2C), Gaussian nuclei, density fitting and no spin–orbit coupling. The basis is Dyall's uncontracted all-electron triple-zeta one, to which we added even-tempered diffuse functions, and d and f functions in its gaps. It has no counterpoise correction. Of the functionals, r²SCAN is the main one, and only ωB97M-V has a term for dispersion.", "search": "At each distance r²SCAN searched the spins and the numbers of filled σ, π, δ and φ orbitals, in the like double-zeta basis, with real orbitals and the symmetry C2v. It moved one electron at a time, tried the neighbouring distances' configurations and orbitals, and tried opposite spins on the two atoms. The other methods ranked up to twelve of its configurations within 2 eV of its lowest, in that basis. Its own lowest few and each of theirs were then run in the triple-zeta basis, where each method gives its lowest. They all start from r²SCAN's orbitals, so they can miss a state that it puts higher or lacks, as where Hartree–Fock would part the two spins further, or slide into another of the same symmetry. No solution's stability was tested, so one may be a saddle point, and too high. For each free atom, up to eight within 2 eV were run in every method. A d-block atom was also run from every high-spin filling of its s and d orbitals, and of their hybrids. Under about 100 eV, Hartree–Fock then made a like search of its own for the pair, and gives the lower of its two results. MP2 and CCSD(T) weren't run on that search's states.", "correlated_methods": "CCSD(T) is unrestricted MP2 in the triple-zeta basis, plus the difference between CCSD(T) and MP2 in the double-zeta one, without its highest empty orbitals. For the pair it's the lowest over the configurations that are lowest in r²SCAN, ωB97M-V or MP2. A run with an amplitude over 0.6 has broken down, and isn't counted, for the pair or for an atom. CCSD(T) also needs the same Hartree–Fock determinant in both bases. So under 100 eV it isn't given where a jump in the difference between their MP2 correlation energies suggests otherwise, as at about 0.2% of points. MP2 and CCSD(T) correlate the outer 34 of the 58 electrons, and are given only at distances where a gap still lies between those and the rest. In MP2 tests of four heavy pairs that freeze shallow shells, that raised the repulsion by up to 4% at 20 to 110 eV, and by up to 16% at a few eV.", "formulas": "ZBL, Kr–C and Molière aren't calculations of this pair. They're the general screened Coulomb formulas that simulators of sputtering and implantation use, with the last two on Firsov's screening length, as in SDTrimSP's manual (Mutzke et al., report IPP 2019-02).", "numerical_checks": "A sample of 89 pairs was searched again, about twice as widely. Atoms with open d shells are the hardest to search, and there is one such atom in 39 of those pairs, and two in 14. Of the sample's 1845 distances, the second search was over 0.05 eV lower at 5 (at worst by 0.08 eV, for Mg–La at 2.2 Å, or 4% of its energy of 2.11 eV), and the first at 4 (at worst by 0.12 eV, for Br–Zr at 2 Å, or 7.1% of its energy of -1.67 eV). At 24 test geometries of 12 pairs, a much finer grid, exact integrals on the same density, and dropping fewer nearly dependent functions each moved r²SCAN's repulsion by at most 0.004 eV, and at most 0.7%.", "lab_check": "This sort of pair hasn't been checked against measurements, which we have only for pairs of noble gases. Pairs of noble gases missed our check against 26 curves of 14 pairs, which were fitted to the scattering of fast beams between 1954 and 1974, and mostly come from one review (Leonas, Sov. Phys. Usp. 15, 266 (1973)). At the middles of those curves, from 0.4 to 78 eV, r²SCAN's closest approach is off by a mean 5.4% (the mark was 5%, the signed mean is +3.7% and the worst 13%), CCSD(T)'s by 5.4% and the ZBL formula's by 9.7%. In its changes between pairs, of a mean 0.61 Å, r²SCAN is off by 21% (the mark was a third), with the right sign in 219 of the 222 over 0.1 Å.", "doubts": ["Some of these results are doubtful; see the notes after them."], "free_atoms_in_r²SCAN": {"Cu": {"spin": 1, "highest_filled_level_eV": -4.91}}, "energies_eV": [{"distance_Å": 0.25, "r²SCAN": 8795.7, "LDA": 8777.4, "PBE0": 8791.1, "ωB97M-V": 8795.6, "Hartree–Fock": 8797.0, "ZBL": 8988.5, "Kr–C": 8973.4, "Molière": 8939.2}, {"distance_Å": 0.3, "r²SCAN": 5707.0, "LDA": 5693.0, "PBE0": 5703.5, "ωB97M-V": 5707.5, "Hartree–Fock": 5706.0, "ZBL": 5844.7, "Kr–C": 5887.2, "Molière": 6059.7}, {"distance_Å": 0.35, "r²SCAN": 3906.7, "LDA": 3896.0, "PBE0": 3905.0, "ωB97M-V": 3907.7, "Hartree–Fock": 3908.8, "ZBL": 3965.7, "Kr–C": 4021.1, "Molière": 4299.6}, {"distance_Å": 0.4, "r²SCAN": 2627.0, "LDA": 2619.4, "PBE0": 2624.8, "ωB97M-V": 2627.4, "Hartree–Fock": 2622.6, "ZBL": 2781.8, "Kr–C": 2832.1, "Molière": 3151.0}, {"distance_Å": 0.45, "r²SCAN": 1800.8, "LDA": 1795.6, "PBE0": 1799.4, "ωB97M-V": 1801.5, "Hartree–Fock": 1795.4, "ZBL": 2004.2, "Kr–C": 2044.1, "Molière": 2364.0}, {"distance_Å": 0.5, "r²SCAN": 1269.7, "LDA": 1266.1, "PBE0": 1268.8, "ωB97M-V": 1270.6, "Hartree–Fock": 1264.2, "ZBL": 1476.1, "Kr–C": 1505.7, "Molière": 1804.6}, {"distance_Å": 0.6, "r²SCAN": 686.6, "LDA": 684.8, "PBE0": 686.5, "ωB97M-V": 687.7, "Hartree–Fock": 682.7, "ZBL": 843.0, "Kr–C": 858.2, "Molière": 1090.9}, {"distance_Å": 0.7, "r²SCAN": 406.6, "LDA": 405.4, "PBE0": 407.0, "ωB97M-V": 408.1, "Hartree–Fock": 405.4, "ZBL": 507.3, "Kr–C": 514.9, "Molière": 681.9}, {"distance_Å": 0.8, "r²SCAN": 243.3, "LDA": 242.3, "PBE0": 244.1, "ωB97M-V": 245.0, "Hartree–Fock": 243.8, "ZBL": 317.3, "Kr–C": 321.2, "Molière": 436.0}, {"distance_Å": 0.9, "r²SCAN": 145.0, "LDA": 143.9, "PBE0": 145.8, "ωB97M-V": 146.4, "Hartree–Fock": 146.4, "MP2": 147.4, "CCSD(T)": 146.1, "ZBL": 204.5, "Kr–C": 206.3, "Molière": 283.5}, {"distance_Å": 1.0, "r²SCAN": 87.56, "LDA": 86.73, "PBE0": 88.6, "ωB97M-V": 88.92, "Hartree–Fock": 89.37, "MP2": 89.59, "CCSD(T)": 88.63, "ZBL": 135.0, "Kr–C": 135.6, "Molière": 186.6}, {"distance_Å": 1.1, "r²SCAN": 53.26, "LDA": 52.16, "PBE0": 54.52, "ωB97M-V": 54.81, "Hartree–Fock": 56.3, "MP2": 55.31, "CCSD(T)": 54.4, "ZBL": 91.04, "Kr–C": 90.7, "Molière": 124.2}, {"distance_Å": 1.2, "r²SCAN": 31.92, "LDA": 30.87, "PBE0": 33.14, "ωB97M-V": 33.42, "Hartree–Fock": 35.05, "MP2": 33.81, "CCSD(T)": 33.05, "ZBL": 62.51, "Kr–C": 61.49, "Molière": 83.28}, {"distance_Å": 1.3, "r²SCAN": 18.85, "LDA": 17.79, "PBE0": 19.94, "ωB97M-V": 20.14, "Hartree–Fock": 22.46, "MP2": 19.71, "CCSD(T)": 19.74, "ZBL": 43.64, "Kr–C": 42.14, "Molière": 56.25}, {"distance_Å": 1.4, "r²SCAN": 10.66, "LDA": 9.676, "PBE0": 11.56, "ωB97M-V": 11.69, "Hartree–Fock": 14.16, "MP2": 11.28, "CCSD(T)": 11.27, "ZBL": 30.92, "Kr–C": 29.12, "Molière": 38.22}, {"distance_Å": 1.5, "r²SCAN": 5.521, "LDA": 4.62, "PBE0": 6.307, "ωB97M-V": 6.367, "Hartree–Fock": 8.856, "MP2": 5.987, "CCSD(T)": 6.023, "ZBL": 22.22, "Kr–C": 20.27, "Molière": 26.1}, {"distance_Å": 1.6, "r²SCAN": 2.298, "LDA": 1.469, "PBE0": 2.999, "ωB97M-V": 3.002, "Hartree–Fock": 5.501, "MP2": 2.653, "CCSD(T)": 2.735, "ZBL": 16.17, "Kr–C": 14.19, "Molière": 17.91}, {"distance_Å": 1.8, "r²SCAN": -0.926, "LDA": -1.637, "PBE0": -0.367, "ωB97M-V": -0.448, "Hartree–Fock": 1.991, "MP2": -0.721, "CCSD(T)": -0.589, "ZBL": 8.859, "Kr–C": 7.046, "Molière": 8.524}, {"distance_Å": 2.0, "r²SCAN": -2.021, "LDA": -2.642, "PBE0": -1.587, "ωB97M-V": -1.715, "Hartree–Fock": 0.571, "MP2": -1.893, "CCSD(T)": -1.766, "ZBL": 5.048, "Kr–C": 3.549, "Molière": 4.108}], "closest_approach": {"about": "The turning point of a head-on collision with that energy in the centre-of-mass frame, by interpolating each method's energies.", "values": [{"energy_eV": 1, "distance_Å": {"r²SCAN": 1.659, "LDA": 1.621, "PBE0": 1.694, "ωB97M-V": 1.692, "Hartree–Fock": 1.915, "MP2": 1.674, "CCSD(T)": 1.68, "ZBL": 2.641, "Kr–C": 2.378, "Molière": 2.395}, "formulas'_errors_in_%_of_r²SCAN's_distance": {"ZBL": 59.2, "Kr–C": 43.3, "Molière": 44.4}, "of_the_methods_but_Hartree–Fock": {"spread_in_%_of_r²SCAN's_distance": 4.4, "against_ZBL": "all stop the atoms closer together"}}, {"energy_eV": 3, "distance_Å": {"r²SCAN": 1.574, "LDA": 1.545, "PBE0": 1.6, "ωB97M-V": 1.6, "Hartree–Fock": 1.723, "MP2": 1.587, "CCSD(T)": 1.59, "ZBL": 2.196, "Kr–C": 2.05, "Molière": 2.087}, "formulas'_errors_in_%_of_r²SCAN's_distance": {"ZBL": 39.6, "Kr–C": 30.3, "Molière": 32.6}, "of_the_methods_but_Hartree–Fock": {"spread_in_%_of_r²SCAN's_distance": 3.5, "against_ZBL": "all stop the atoms closer together"}}, {"energy_eV": 10, "distance_Å": {"r²SCAN": 1.411, "LDA": 1.395, "PBE0": 1.425, "ωB97M-V": 1.427, "Hartree–Fock": 1.474, "MP2": 1.42, "CCSD(T)": 1.42, "ZBL": 1.759, "Kr–C": 1.699, "Molière": 1.757}, "formulas'_errors_in_%_of_r²SCAN's_distance": {"ZBL": 24.7, "Kr–C": 20.5, "Molière": 24.5}, "of_the_methods_but_Hartree–Fock": {"spread_in_%_of_r²SCAN's_distance": 2.3, "against_ZBL": "all stop the atoms closer together"}}, {"energy_eV": 30, "distance_Å": {"r²SCAN": 1.212, "LDA": 1.205, "PBE0": 1.22, "ωB97M-V": 1.222, "Hartree–Fock": 1.235, "MP2": 1.223, "CCSD(T)": 1.219, "ZBL": 1.409, "Kr–C": 1.392, "Molière": 1.463}, "formulas'_errors_in_%_of_r²SCAN's_distance": {"ZBL": 16.3, "Kr–C": 14.8, "Molière": 20.7}, "of_the_methods_but_Hartree–Fock": {"spread_in_%_of_r²SCAN's_distance": 1.4, "against_ZBL": "all stop the atoms closer together"}}, {"energy_eV": 100, "distance_Å": {"r²SCAN": 0.973, "LDA": 0.972, "PBE0": 0.975, "ωB97M-V": 0.976, "Hartree–Fock": 0.977, "MP2": 0.978, "CCSD(T)": 0.976, "ZBL": 1.076, "Kr–C": 1.075, "Molière": 1.154}, "formulas'_errors_in_%_of_r²SCAN's_distance": {"ZBL": 10.5, "Kr–C": 10.5, "Molière": 18.5}, "of_the_methods_but_Hartree–Fock": {"spread_in_%_of_r²SCAN's_distance": 0.6, "against_ZBL": "all stop the atoms closer together"}}, {"energy_eV": 300, "distance_Å": {"r²SCAN": 0.759, "LDA": 0.758, "PBE0": 0.76, "ωB97M-V": 0.76, "Hartree–Fock": 0.759, "ZBL": 0.812, "Kr–C": 0.815, "Molière": 0.887}, "formulas'_errors_in_%_of_r²SCAN's_distance": {"ZBL": 7.0, "Kr–C": 7.4, "Molière": 16.8}, "of_the_methods_but_Hartree–Fock": {"spread_in_%_of_r²SCAN's_distance": 0.2, "against_ZBL": "all stop the atoms closer together"}}, {"energy_eV": 1000, "distance_Å": {"r²SCAN": 0.537, "LDA": 0.536, "PBE0": 0.537, "ωB97M-V": 0.537, "Hartree–Fock": 0.536, "ZBL": 0.568, "Kr–C": 0.572, "Molière": 0.618}, "formulas'_errors_in_%_of_r²SCAN's_distance": {"ZBL": 5.9, "Kr–C": 6.5, "Molière": 15.1}, "of_the_methods_but_Hartree–Fock": {"spread_in_%_of_r²SCAN's_distance": 0.1, "against_ZBL": "all stop the atoms closer together"}}, {"energy_eV": 3000, "distance_Å": {"r²SCAN": 0.3831, "LDA": 0.3828, "PBE0": 0.3831, "ωB97M-V": 0.3832, "Hartree–Fock": 0.383, "ZBL": 0.389, "Kr–C": 0.3915, "Molière": 0.4083}, "formulas'_errors_in_%_of_r²SCAN's_distance": {"ZBL": 1.5, "Kr–C": 2.2, "Molière": 6.6}, "of_the_methods_but_Hartree–Fock": {"spread_in_%_of_r²SCAN's_distance": 0.1, "against_ZBL": "all stop the atoms closer together"}}]}, "momentum_transfer_cross_section": {"about": "The classical scattering integral of 1 − cos θ over the impact area, at that energy in the centre-of-mass frame, by our own quadrature. A calculated curve counts only where it's positive, so the pair's attraction is left out. The nuclear stopping is the energy that the moving atom loses to one at rest, integrated over the impact area, and so is that area times half its loss in a head-on collision. It's for the elements' mean masses, and leaves out electronic stopping.", "values": [{"energy_eV": 100, "area_Å²": {"r²SCAN": 3.45, "LDA": 3.43, "PBE0": 3.47, "ωB97M-V": 3.48, "MP2": 3.49, "CCSD(T)": 3.47, "ZBL": 4.29, "Kr–C": 4.27, "Molière": 4.85}, "formulas'_errors_in_%_of_r²SCAN's_area": {"ZBL": 24.4, "Kr–C": 23.9, "Molière": 40.6}, "nuclear_stopping": {"Cu on Cu": {"energy_in_the_laboratory_eV": 200, "eV_Å²": {"r²SCAN": 345.0, "ZBL": 429.0}}}}, {"energy_eV": 300, "area_Å²": {"r²SCAN": 2.17, "LDA": 2.16, "PBE0": 2.17, "ωB97M-V": 2.17, "ZBL": 2.52, "Kr–C": 2.54, "Molière": 2.98}, "formulas'_errors_in_%_of_r²SCAN's_area": {"ZBL": 16.2, "Kr–C": 17.0, "Molière": 37.3}, "nuclear_stopping": {"Cu on Cu": {"energy_in_the_laboratory_eV": 600, "eV_Å²": {"r²SCAN": 650.0, "ZBL": 756.0}}}}, {"energy_eV": 1000, "area_Å²": {"r²SCAN": 1.14, "LDA": 1.14, "PBE0": 1.14, "ωB97M-V": 1.14, "ZBL": 1.29, "Kr–C": 1.3, "Molière": 1.54}, "formulas'_errors_in_%_of_r²SCAN's_area": {"ZBL": 12.7, "Kr–C": 13.9, "Molière": 34.9}, "nuclear_stopping": {"Cu on Cu": {"energy_in_the_laboratory_eV": 2000, "eV_Å²": {"r²SCAN": 1140.0, "ZBL": 1290.0}}}}, {"energy_eV": 3000, "area_Å²": {"r²SCAN": 0.589, "LDA": 0.588, "PBE0": 0.589, "ωB97M-V": 0.589, "ZBL": 0.633, "Kr–C": 0.641, "Molière": 0.727}, "formulas'_errors_in_%_of_r²SCAN's_area": {"ZBL": 7.3, "Kr–C": 8.8, "Molière": 23.3}, "nuclear_stopping": {"Cu on Cu": {"energy_in_the_laboratory_eV": 6000, "eV_Å²": {"r²SCAN": 1770.0, "ZBL": 1900.0}}}}]}, "electronic_states": {"about": "In r²SCAN. The screening is the energy as a share of the bare nuclei's repulsion. The spin is the excess of electrons with one spin over those with the other, or 2S. Where S² is well over S(S + 1), the determinant mixes several spin states, and its spin needn't be the true ground state's. Other methods' spins are given where their lowest configuration's differs. A dipole is positive if the second atom's end is. The next configuration's energy is over the lowest's, and is given only where one that was run lies within 1 eV. It has to differ in its numbers of σ, π, δ or φ electrons, or of doubly filled orbitals.", "values": [{"distance_Å": 0.25, "screening": 0.182, "electrons": "23 σ, 24 π, 11 δ", "spin": 2, "S²": 2.01, "highest_filled_level_eV": -5.12, "next_configuration_eV": 0.41, "starts_tried": 18}, {"distance_Å": 0.3, "screening": 0.141, "electrons": "25 σ, 24 π, 9 δ", "spin": 2, "S²": 2.0, "highest_filled_level_eV": -5.25, "starts_tried": 17}, {"distance_Å": 0.35, "screening": 0.113, "electrons": "26 σ, 24 π, 8 δ", "spin": 0, "S²": 0.0, "highest_filled_level_eV": -6.96, "starts_tried": 8}, {"distance_Å": 0.4, "screening": 0.0868, "electrons": "26 σ, 24 π, 8 δ", "spin": 0, "S²": 0.0, "highest_filled_level_eV": -6.47, "starts_tried": 6}, {"distance_Å": 0.45, "screening": 0.0669, "electrons": "26 σ, 24 π, 8 δ", "spin": 0, "S²": 0.0, "highest_filled_level_eV": -6.65, "starts_tried": 5}, {"distance_Å": 0.5, "screening": 0.0524, "electrons": "26 σ, 24 π, 8 δ", "spin": 0, "S²": 0.0, "highest_filled_level_eV": -6.74, "starts_tried": 7}, {"distance_Å": 0.6, "screening": 0.034, "electrons": "26 σ, 24 π, 8 δ", "spin": 0, "S²": 0.0, "highest_filled_level_eV": -6.91, "starts_tried": 7}, {"distance_Å": 0.7, "screening": 0.0235, "electrons": "25 σ, 25 π, 8 δ", "spin": 2, "S²": 2.01, "highest_filled_level_eV": -6.86, "next_configuration_eV": 0.41, "starts_tried": 19}, {"distance_Å": 0.8, "screening": 0.0161, "electrons": "25 σ, 25 π, 8 δ", "spin": 4, "S²": 6.0, "highest_filled_level_eV": -5.31, "next_configuration_eV": 0.91, "starts_tried": 17}, {"distance_Å": 0.9, "screening": 0.0108, "electrons": "24 σ, 26 π, 8 δ", "spin": 2, "S²": 2.01, "highest_filled_level_eV": -5.25, "next_configuration_eV": 0.58, "starts_tried": 17}, {"distance_Å": 1.0, "screening": 0.00723, "electrons": "25 σ, 25 π, 8 δ", "spin": 2, "S²": 2.01, "highest_filled_level_eV": -4.86, "next_configuration_eV": 0.06, "starts_tried": 17}, {"distance_Å": 1.1, "screening": 0.00484, "electrons": "26 σ, 24 π, 8 δ", "spin": 0, "S²": 0.5, "highest_filled_level_eV": -4.0, "spin_in_other_methods": {"Hartree–Fock": 2}, "next_configuration_eV": 0.12, "starts_tried": 18}, {"distance_Å": 1.2, "screening": 0.00316, "electrons": "26 σ, 24 π, 8 δ", "spin": 0, "S²": 0.52, "highest_filled_level_eV": -3.85, "spin_in_other_methods": {"MP2": 2}, "next_configuration_eV": 0.29, "starts_tried": 18}, {"distance_Å": 1.3, "screening": 0.00202, "electrons": "26 σ, 24 π, 8 δ", "spin": 0, "S²": 0.09, "highest_filled_level_eV": -3.58, "spin_in_other_methods": {"Hartree–Fock": 2}, "next_configuration_eV": 0.56, "starts_tried": 14}, {"distance_Å": 1.4, "screening": 0.00123, "electrons": "26 σ, 24 π, 8 δ", "spin": 0, "S²": 0.0, "highest_filled_level_eV": -3.7, "next_configuration_eV": 0.94, "starts_tried": 14}, {"distance_Å": 1.5, "screening": 0.000684, "electrons": "26 σ, 24 π, 8 δ", "spin": 0, "S²": 0.0, "highest_filled_level_eV": -3.89, "starts_tried": 14}, {"distance_Å": 1.6, "screening": 0.000304, "electrons": "26 σ, 24 π, 8 δ", "spin": 0, "S²": 0.0, "highest_filled_level_eV": -4.09, "starts_tried": 14}, {"distance_Å": 1.8, "screening": -0.000138, "electrons": "26 σ, 24 π, 8 δ", "spin": 0, "S²": 0.0, "highest_filled_level_eV": -4.4, "starts_tried": 14}, {"distance_Å": 2.0, "screening": -0.000334, "electrons": "26 σ, 24 π, 8 δ", "spin": 0, "S²": 0.0, "highest_filled_level_eV": -4.58, "starts_tried": 14}]}, "convergence_with_the_basis": [{"distance_Å": 0.4, "r²SCAN_eV": {"double_zeta": 2683.4, "triple_zeta": 2627.0, "quadruple_zeta": 2623.2}, "triple_over_quadruple_in_%": 0.1}, {"distance_Å": 0.8, "r²SCAN_eV": {"double_zeta": 246.7, "triple_zeta": 243.3, "quadruple_zeta": 243.1}, "triple_over_quadruple_in_%": 0.1}, {"distance_Å": 1.2, "r²SCAN_eV": {"double_zeta": 32.22, "triple_zeta": 31.92, "quadruple_zeta": 31.86}, "triple_over_quadruple_in_%": 0.2}, {"distance_Å": 1.6, "r²SCAN_eV": {"double_zeta": 2.33, "triple_zeta": 2.298, "quadruple_zeta": 2.282}, "triple_over_quadruple_in_%": 0.7}], "against_VASP": {"about": "How close VASP's PAW files can come. These are other runs than those above: r²SCAN without spin and with Fermi smearing of 0.3 eV, for the pair and its atoms, so that both codes treat spin and occupations alike. The values are free energies. VASP had its PBE-made files, a cubic box of 11 Å and the stated cutoff. Its error is against PySCF with all electrons, and includes those of its frozen cores, its overlapping spheres, its cutoff and its box, and that of PySCF's basis. The box's reached 3.5% in tests with Cs, at 3 eV. VASP's error is given as a percentage only where the all-electron repulsion is over 3 eV. A null is a run that didn't converge or finish, as VASP's may not where its spheres overlap far.", "values": [{"distance_Å": 0.9, "all_electrons_eV": 145.2, "VASP_eV": {"Cu at 400 eV": 38.87, "Cu_pv at 400 eV": 139.3, "Cu_sv_GW at 900 eV": 176.6}, "error_in_%": {"Cu at 400 eV": -73.2, "Cu_pv at 400 eV": -4.1, "Cu_sv_GW at 900 eV": 21.6}}, {"distance_Å": 1.0, "all_electrons_eV": 87.5, "VASP_eV": {"Cu at 400 eV": 20.31, "Cu_pv at 400 eV": 79.84, "Cu_sv_GW at 900 eV": 95.96}, "error_in_%": {"Cu at 400 eV": -76.8, "Cu_pv at 400 eV": -8.8, "Cu_sv_GW at 900 eV": 9.7}}, {"distance_Å": 1.1, "all_electrons_eV": 53.16, "VASP_eV": {"Cu at 400 eV": 13.79, "Cu_pv at 400 eV": 48.67, "Cu_sv_GW at 900 eV": 54.25}, "error_in_%": {"Cu at 400 eV": -74.1, "Cu_pv at 400 eV": -8.4, "Cu_sv_GW at 900 eV": 2.0}}, {"distance_Å": 1.2, "all_electrons_eV": 31.96, "VASP_eV": {"Cu at 400 eV": 11.31, "Cu_pv at 400 eV": 30.42, "Cu_sv_GW at 900 eV": 31.65}, "error_in_%": {"Cu at 400 eV": -64.6, "Cu_pv at 400 eV": -4.8, "Cu_sv_GW at 900 eV": -1.0}}, {"distance_Å": 1.3, "all_electrons_eV": 18.85, "VASP_eV": {"Cu at 400 eV": 9.441, "Cu_pv at 400 eV": 18.74, "Cu_sv_GW at 900 eV": 18.63}, "error_in_%": {"Cu at 400 eV": -49.9, "Cu_pv at 400 eV": -0.6, "Cu_sv_GW at 900 eV": -1.2}}, {"distance_Å": 1.4, "all_electrons_eV": 10.7, "VASP_eV": {"Cu at 400 eV": 7.122, "Cu_pv at 400 eV": 10.9, "Cu_sv_GW at 900 eV": 10.66}, "error_in_%": {"Cu at 400 eV": -33.4, "Cu_pv at 400 eV": 1.9, "Cu_sv_GW at 900 eV": -0.4}}, {"distance_Å": 1.5, "all_electrons_eV": 5.587, "VASP_eV": {"Cu at 400 eV": 4.576, "Cu_pv at 400 eV": 5.786, "Cu_sv_GW at 900 eV": 5.601}, "error_in_%": {"Cu at 400 eV": -18.1, "Cu_pv at 400 eV": 3.6, "Cu_sv_GW at 900 eV": 0.3}}, {"distance_Å": 1.6, "all_electrons_eV": 2.378, "VASP_eV": {"Cu at 400 eV": 2.246, "Cu_pv at 400 eV": 2.49, "Cu_sv_GW at 900 eV": 2.385}}, {"distance_Å": 1.8, "all_electrons_eV": -0.838, "VASP_eV": {"Cu at 400 eV": -0.781, "Cu_pv at 400 eV": -0.804, "Cu_sv_GW at 900 eV": -0.847}}, {"distance_Å": 2.0, "all_electrons_eV": -1.939, "VASP_eV": {"Cu at 400 eV": -1.913, "Cu_pv at 400 eV": -1.925, "Cu_sv_GW at 900 eV": -1.947}}, {"distance_Å": 2.2, "all_electrons_eV": -2.155, "VASP_eV": {"Cu at 400 eV": -2.138, "Cu_pv at 400 eV": -2.139, "Cu_sv_GW at 900 eV": -2.161}}]}, "notes_on_the_results": {"doubts": ["At 1.2, 1.3 Å a coupled-cluster amplitude is over 0.25, so one determinant describes the pair poorly, and MP2 and CCSD(T) are less sure there."]}, "run_times": ["a free atom's levels in PySCF, in r²SCAN and then Hartree–Fock, to choose its frozen core (1 atoms): 3 s on 16 vCPUs (AMD EPYC).", "all-electron runs of a free atom in PySCF: a search of its configurations in r²SCAN, and then LDA, PBE0, ωB97M-V, Hartree–Fock, MP2 and CCSD(T) (1 atoms): 24 s on 16 vCPUs (AMD EPYC).", "all-electron runs of the pair at each distance in PySCF: a search of its configurations in r²SCAN, and then LDA, PBE0, ωB97M-V, Hartree–Fock, MP2 and CCSD(T) (2 atoms): 2,008 s on 32 vCPUs (AMD EPYC).", "a search of the pair's configurations, in all-electron Hartree–Fock in PySCF (2 atoms): 901 s on 16 vCPUs (AMD EPYC).", "all-electron runs of a free atom in PySCF, from each high-spin filling of its s and d orbitals: r²SCAN, LDA, PBE0, ωB97M-V, Hartree–Fock, MP2 and CCSD(T) (1 atoms): 30 s on 16 vCPUs (AMD EPYC).", "all-electron r²SCAN single points without spin in PySCF, of the pair and its atoms (2 atoms): 100 s on 16 vCPUs (AMD EPYC)."]}